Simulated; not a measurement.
{"formula": "C14H8ClCrHgNO3", "space_group": "P2_1", "property": "band gap", "method": {"name": "HSE06, without phonons or spin–orbit coupling, but for the values that name the coupling", "program": "dft", "known_error": ""}, "notes": ["HSE06's band edges were sought on its k-mesh, at points where the ground state's bands lie at or near their edges, and where its own levels pointed to a narrower gap. So a place that symmetry doesn't fix is usually taken from those bands, and is only rough.", "The change that spin–orbit coupling makes to the gap is from HSE06 made self-consistent with it.", "Coordinates of k are in the reciprocal axes of the conventional cell."], "structure": {"cell": {"a": 7.392, "b": 7.179, "c": 12.939, "beta": 98.91}, "sites": [["N", "2a", 0.0373, -0.0061, 0.2668], ["H", "2a", 0.0941, 0.3375, 0.0184], ["H", "2a", 0.2068, 0.3856, 0.7038], ["H", "2a", 0.2019, 0.9881, 0.0386], ["H", "2a", 0.2174, 0.892, 0.6608], ["H", "2a", 0.307, 0.2828, 0.8886], ["H", "2a", 0.2842, 0.7799, 0.8454], ["H", "2a", 0.4337, 0.1094, 0.0927], ["H", "2a", 0.4428, 0.8321, 0.5406], ["Cr", "2a", 0.3885, 0.4265, 0.2388], ["Hg", "2a", 0.1658, 0.1491, 0.4406], ["C", "2a", 0.0575, 0.3805, 0.9376], ["C", "2a", 0.1211, 0.4077, 0.7638], ["C", "2a", 0.1094, 0.9668, 0.0946], ["C", "2a", 0.1417, 0.4623, 0.2154], ["C", "2a", 0.1529, 0.0243, 0.1987], ["C", "2a", 0.1759, 0.35, 0.8661], ["C", "2a", 0.327, 0.1218, 0.2398], ["C", "2a", 0.341, 0.8138, 0.6879], ["C", "2a", 0.3644, 0.1861, 0.346], ["C", "2a", 0.3785, 0.7515, 0.7914], ["C", "2a", 0.3993, 0.5592, 0.121], ["C", "2a", 0.4324, 0.6409, 0.3137], ["C", "2a", 0.4581, 0.1539, 0.1733], ["C", "2a", 0.4706, 0.7798, 0.6199], ["O", "2a", 0.0163, 0.9734, 0.8043], ["O", "2a", 0.4039, 0.648, 0.046], ["O", "2a", 0.4697, 0.7745, 0.3628], ["Cl", "2a", 0.0583, 0.6073, 0.4531]], "relaxed_in": "r²SCAN+rVV10", "starting_structure": "a measured one from the Crystallography Open Database"}, "values": {"band_gap_eV": 3.29, "gap_type": "indirect", "valence_top_at": "near k = (0.5, 0.41, −0.5)", "conduction_bottom_at": "zone-boundary point k = (0, 0, 0.5)", "least_direct_gap_eV": 3.32, "least_direct_gap_at": "Γ", "band_gap_with_spin_orbit_eV": 3.27, "least_direct_gap_with_spin_orbit_eV": 3.31}, "ground_state": {"method": "r²SCAN+rVV10", "program": "dft", "energy_above_hull_meV_per_atom": 365, "band_gap_eV": 2.49, "band_gap_with_spin_orbit_eV": 2.48, "magnetic_order": "none"}, "notes_on_the_results": {"notes": ["The remaining notes are on the crystal's structure and ground state.", "Its volume ends 6% smaller than in the measured structure from which it began. The calculation leaves out thermal and zero-point expansion."]}, "run_times": {"this_property": ["HSE06 single point with band energies (58 atoms, 18 k-points, bands at 7 k-points): 83 s on 32 vCPUs (Intel Xeon).", "HSE06 single point with band energies (58 atoms, 8 k-points, bands at 2 k-points): 71 s on 16 vCPUs (Intel Xeon).", "HSE06+SOC single point with band energies (58 atoms, 8 k-points, bands at 2 k-points): 8.8 min on 32 vCPUs (Intel Xeon).", "Together these used 5.7 vCPU-hours."]}}